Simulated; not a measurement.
{"formula": "Cr2Co3Ir3", "space_group": "P-6m2", "property": "orbital make-up of the electronic states", "method": {"name": "r²SCAN, with Löwdin's projections of the states", "program": "our DFT code", "known_error": "In our tests on 61 crystals, our DFT code and VASP agreed within 0.05 eV on a centre and 1 point on a share nine times in ten, but another choice of orbitals often changes a share by 10 to 60% of itself, and typically moves a centre by 0.1 eV, or by 0.3 for an early metal's d and 0.7 for a metal's p."}, "notes": ["Our DFT code projects the states on free atoms' orbitals, made orthogonal by Löwdin's method, and our own script averages over energy, so counts and shares are approximate.", "A shell's centre is the mean energy of the middle 80% of its filled states, over all its element's atoms, and its marks are the means around their 10% and 90% points. Its count includes its share of the bonds, so a formally empty shell has one too.", "Energies are from the Fermi level, and states are counted down to −12 eV, or −17 for Cr 3d. A shell may have gaps between its marks, so its centre is a mean and needn't be a level. Weight in a distant band can pull a mark far out, and the centre too.", "Densities of states are of both spins, and are converged to about 5%, except beside narrow peaks and in dips. Those at the Fermi level are averaged over about 0.1 eV, so beside a steep edge they take in its tail.", "The rest of the states lies in shells that aren't named, such as most elements' outer s, or in no orbital, as between the atoms. Most metals' empty p shells aren't projected on, so their neighbours' counts and shares take in part of that weight.", "These states are calculated without spin–orbit coupling, which would split Ir 5d.", "The remaining notes are on the crystal's structure and ground state.", "r²SCAN puts the magnetic metals Cr, Fe and Co too low in energy beside many of their compounds, so one that has been made can seem unstable, most of all where that element is among its competing phases.", "r²SCAN can give a metal moments that are too large, or that the real one lacks, and can choose the wrong order."], "values": {"filled_shells": {"Cr 3d": {"electrons_per_atom": 5.0, "centre_eV": -2.62, "lower_mark_eV": -5.4, "upper_mark_eV": -0.7}, "Co 3d": {"electrons_per_atom": 7.7, "centre_eV": -2.83, "lower_mark_eV": -5.0, "upper_mark_eV": -0.9}, "Ir 5d": {"electrons_per_atom": 7.9, "centre_eV": -3.87, "lower_mark_eV": -6.2, "upper_mark_eV": -1.3}}, "states_at_the_fermi_level_per_eV_per_atom": 0.67, "mean_states_per_eV_per_atom_in_ranges_from_the_fermi_level": {"−1.5 to 0 eV": 1.01, "−0.3 to 0 eV": 0.54, "0 to 0.3 eV": 0.83, "0 to 1.5 eV": 1.06}, "shares_at_the_fermi_level_percent": {"Co 3d": 44, "Ir 5d": 22, "Cr 3d": 22, "the rest": 11}, "states_at_the_fermi_level_per_eV_per_atom_of_its_element": {"Cr 3d": 0.6, "Co 3d": 0.79, "Ir 5d": 0.4}}, "structure": {"cell": {"a": 5.327, "c": 4.167}, "sites": [["Cr", "1a", 0, 0, 0], ["Cr", "1d", "1/3", "2/3", 0.5], ["Co", "3j", 0.5008, 0.4992, 0], ["Ir", "3k", 0.8315, 0.1685, 0.5]], "relaxed_in": "r²SCAN", "starting_structure": "a calculated one from the Open Quantum Materials Database"}, "ground_state": {"method": "r²SCAN", "program": "our DFT code", "energy_above_hull_meV_per_atom": 73, "magnetic_order": "ferrimagnetic"}, "notes_on_the_results": {"notes": ["Within 1.5 eV of the Fermi level the density of states, per eV and atom and averaged over about 0.1 eV, is highest (1.75) at +0.85 eV. It stays above half of that from +0.43 to +1.23 eV. Within 1.5 eV of the Fermi level it is lowest (0.51) at the upper end of that range."]}, "run_times": {"this_property": ["Our DFT code, r²SCAN single point with density of states (8 atoms, 576 k-points, 3,136-point k-mesh for the density of states, spin-polarised): 65 s on 16 vCPUs (Intel Xeon)."]}}